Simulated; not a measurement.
{"formula": "Cu2Au", "space_group": "I4/mmm", "property": "optical response and colour of a metal", "method": {"name": "r²SCAN", "program": "dft", "known_error": "In our tests on 21 metals, its reflectance near 633 nm missed the measured one by 4 percentage points in the median, but by 19 to 28 in copper, TiN and AuAl₂, and in an earlier test by 38 in VN."}, "notes": ["The spectrum is that of independent particles, without local fields or spin–orbit coupling. The free electrons' damping isn't calculated, but taken as 0.1 eV. The transitions between bands are smeared by 0.1 eV, and their lifetimes, which would smooth peaks and dips, are left out.", "A reflectance is a flat surface's at normal incidence, and the colour is that of its mirror reflection in daylight. They and ε are means over polarisations. The film is free-standing and has that mean ε, and the sunlight is AM1.5G. The sphere is far smaller than the wavelength, and a value for a range is a mean over photon energy.", "r²SCAN puts the filled d bands of Cu and Au too high, so any transitions from them begin too low, in a true metal by some tenths of an eV.", "The lowest plasmon is taken as the first energy at which ε₁ rises through zero with an ε₂ under 2, or under 5 if that zero is sharp."], "structure": {"cell": {"a": 3.078, "c": 8.564}, "sites": [["Cu", "4e", 0, 0, 0.3217], ["Au", "2a", 0, 0, 0]], "relaxed_in": "r²SCAN", "starting_structure": "a calculated one from the Alexandria database"}, "values": {"unscreened_plasma_energy_of_free_electrons_eV": 8.43, "least_unscreened_plasma_energy_over_polarisations_eV": 8.25, "polarisation_of_plasmon_and_onset": "none, as they are those of the mean ε", "lowest_plasmon_eV": null, "interband_onset_eV": null, "reflectance_percent": {"450 nm": 57, "550 nm": 68, "633 nm": 75, "650 nm": 77}, "permittivity_at_633_nm": {"ε1": -12, "ε2": 7.8}, "interband_ε2": {"0.5 eV": 46, "0.75 eV": 26, "1 eV": 12, "1.25 eV": 4.6, "1.5 eV": 3.8, "2 eV": 7.0, "3 eV": 6.3, "5 eV": 5.3}, "plasmonic_quality_−ε1/ε2_at_633_nm": 1.5, "colour_CIELAB": {"L*": 86, "a*": 2, "b*": 9, "C*": 9}, "sunlight_absorbed_by_an_opaque_piece_percent": 20, "daylight_through_a_10_nm_film_percent": 41, "width_of_hyperbolic_range_eV": 0.0, "absorption_of_a_small_sphere_in_water_um2_per_um3": {"400 to 700 nm": 29, "700 to 1350 nm": 1.6}, "mean_interband_ε2_from_800_to_2500_nm": 16}, "ground_state": {"method": "r²SCAN", "program": "dft", "energy_above_hull_meV_per_atom": 25, "magnetic_order": "none"}, "notes_on_the_results": {"notes": ["The free electrons' plasma energy is 8.43 eV (8.3 across c and 8.8 along c). The mean ε₁ first rises through zero at 6.04 eV, but with an ε₂ of 4.0 that is too damped to count as a plasmon. With such a loss a zero counts only if its width is under a fifth of its energy, and this one's width is 5.91 eV. The mean ε has no plasmon up to 24 eV.", "Up to 8 eV, the mean ε₂ of the transitions between bands has a local peak of 7.4 at 2.2 eV. It is already over 1 at 0.3 eV, the lowest energy that is looked at, so no onset is given.", "The absorption of a small sphere of it in water has no strong, clear peak between 0.5 and 5 eV, but rises to 75 μm² per μm³ by 5 eV. The sphere's plasmon needs ε₁ near −3.5 and a small ε₂.", "From 5.79 eV to 6.27 eV, ε₁ is negative for one polarisation and positive for another, and that is the widest of several such stretches. But to count as hyperbolic it has to be larger in size than ε₂ in both, and no such range is 0.05 eV wide. Within that stretch it comes nearest at 5.97 eV, where ε is −0.28 + 4.1i across c and 0.26 + 3.8i along c.", "The remaining notes are on the crystal's structure and ground state.", "Another structure of this formula, one from Alexandria in space group Cmcm, lies 18 meV per atom below the crystal."]}, "run_times": {"this_property": ["r²SCAN single point with independent-particle optics (3 atoms, 1,600 k-points, 800-point k-mesh for the optics, 44 bands, k·p interpolation between the k-points): 25 s on 4 vCPUs (Intel Xeon)."]}}